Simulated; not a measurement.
{"formula": "Ba3MgGe2O8", "space_group": "P-3m1", "property": "orbital make-up of the electronic states", "method": {"name": "r²SCAN, with Löwdin's projections of the states", "program": "our DFT code", "known_error": "In our tests on 61 crystals, our DFT code and VASP agreed within 0.05 eV on a centre and 1 point on a share nine times in ten, but another choice of orbitals often changes a share by 10 to 60% of itself, and typically moves a centre by 0.1 eV, or by 0.3 for an early metal's d and 0.7 for a metal's p."}, "notes": ["Our DFT code projects the states on free atoms' orbitals, made orthogonal by Löwdin's method, and our own script averages over energy, so counts and shares are approximate.", "A shell's centre is the mean energy of the middle 80% of its filled states, over all its element's atoms, and its marks are the means around their 10% and 90% points. Its count includes its share of the bonds, so a formally empty shell has one too.", "What a shell has below the lowest energy that is counted, as in the 2s bands of N, O and F, is left out, so its count can be short.", "Energies are from the valence-band top, and states are counted down to −12 eV, or −17 for Ba 5p and Ge 4s. A shell may have gaps between its marks, so its centre is a mean and needn't be a level. Weight in a distant band can pull a mark far out, and the centre too.", "The shares of the highest filled and the lowest empty state are means over any states that are degenerate with them. Those within 0.3 eV can differ, since a flatter band nearby can outweigh that state.", "The empty d shell of Ba is projected on for the shares, and not for the counts.", "The d shell of Ba is wide enough to take in part of the neighbours' states, so its weight in the filled states can be too high.", "These states are calculated without spin–orbit coupling, which would split Ba 5p.", "The remaining notes are on the crystal's structure and ground state.", "The gap in r²SCAN is typically 20 to 30% too narrow, by our tests."], "caution": "Some of these results are doubtful; see the notes after them.", "structure": {"cell": {"a": 5.728, "c": 7.385}, "sites": [["Ba", "1a", 0, 0, 0], ["Ba", "2d", "1/3", "2/3", 0.3395], ["Mg", "1b", 0, 0, 0.5], ["Ge", "2d", "1/3", "2/3", 0.7715], ["O", "2d", "1/3", "2/3", 0.0041], ["O", "6i", 0.1689, 0.8311, 0.6773]], "relaxed_in": "r²SCAN", "starting_structure": "a calculated one from the Alexandria database"}, "values": {"filled_shells": {"Ba 5p": {"electrons_per_atom": 5.9, "centre_eV": -10.23, "lower_mark_eV": -10.6, "upper_mark_eV": -9.0}, "Ge 4s": {"electrons_per_atom": 0.5, "centre_eV": -6.16, "lower_mark_eV": -7.3, "upper_mark_eV": -5.6}, "Ge 4p": {"electrons_per_atom": 1.0, "centre_eV": -3.2, "lower_mark_eV": -5.6, "upper_mark_eV": -1.9}, "O 2p": {"electrons_per_atom": 5.2, "centre_eV": -1.51, "lower_mark_eV": -4.4, "upper_mark_eV": -0.3}}, "shares_within_0.3_eV_of_the_valence_band_top_percent": {"O 2p": 95, "Ba 5d": 2, "the rest": 2}, "shares_within_0.3_eV_of_the_conduction_band_bottom_percent": {"O 2p": 12, "Ge 4s": 12, "Ba 5d": 4, "Ge 4p": 1, "the rest": 71}, "shares_of_the_highest_filled_state_percent": {"O 2p": 96, "Ba 5d": 2, "the rest": 2}, "shares_of_the_lowest_empty_state_percent": {"Ge 4s": 11, "O 2p": 10, "Ba 5d": 3, "Ge 4p": 1, "the rest": 75}}, "ground_state": {"method": "r²SCAN", "program": "our DFT code", "energy_above_hull_meV_per_atom": 8, "magnetic_order": "none"}, "notes_on_the_results": {"notes": ["The highest energy at which Ba 5p holds most of the states is −9.81 eV, and the next band begins 2.95 eV above that.", "The rest of the states lies in shells that aren't named, such as most elements' outer s, or in no orbital, as between the atoms. At the conduction-band bottom it is so large that the named shells are a poor description. Most metals' empty p shells aren't projected on, so their neighbours' counts and shares take in part of that weight."]}, "run_times": {"this_property": ["Our DFT code, r²SCAN single point with density of states, 2 runs (14 atoms, 100 k-points, 968-point k-mesh for the density of states): 12 to 13 s each on 16 vCPUs (AMD EPYC).", "Of these, the runs added for the analysis of the shells (methods run: r²SCAN) used 3.5 vCPU-minutes.", "Of these, the runs added for the analysis of the band edges (methods run: r²SCAN) used 3.2 vCPU-minutes.", "A calculation may also rest on runs that weren't added for it."]}}